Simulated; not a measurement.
{"material": "amorphous SiO₂/largely crystalline HfO₂ with an oxide layer of 75% Ge and 25% Pr", "family": "dipole layers between amorphous silica and largely crystalline hafnia", "design": {"dopant": "Ge", "codopant": "Pr", "share": 25}, "added_cations_1e14_per_cm2": {"Ge": 5.44, "Pr": 1.81}, "method": "Learned potentials made this structure. NEP89 quenched the two films, and PET-MAD relaxed them, and then, with every mass set to 25 u, melted the middle of the stack at 5000 K, held it at 3200 K for 4.5 ps, cooled it to 1400 K in 9 ps and then to 100 K, and relaxed it. r²SCAN in our DFT code at 500 eV (PAW, Γ point, dipole correction) then relaxed it for up to 12 steps, towards 0.12 eV/Å. Atoms tagged 0 stayed where the potentials put them, and those tagged 2 moved as one body. The undoped stacks' and crystalline oxides' values were calculated beforehand in our DFT code, with the same PAW files. A threshold shift is the vacuum step of a blank, which is the same stack with a layer of HfO₂, less this stack's. The learned potential is poor for open 4f shells, so it melted La in place of Pr, and only the DFT relaxation tells the two apart. There Pr is trivalent, with its 4f electrons held in the core, so their levels are left out of the gap.", "check_against_measurements": "This method missed its check: for six elements, differences between mean shifts were 0.32 V off, where 0.25 was allowed and predicting no change gives 0.44. That supports a large change's direction, and not its size. The other quantities are unchecked. No measured shift was compared for Ge. No measured shift was compared for Pr.", "limits": "There is no silicon channel, gate metal or fixed charge, and the layer was put at the interface by hand. The potentials have no explicit long-range electrostatics. PET-MAD's energies favour large dipoles more than r²SCAN's do, so it probably exaggerates differences between layers. The slab's free faces can set its gap. The melt's height is fixed by an assumed volume for each oxide, which the added thickness mostly repeats.", "note": "This is one small glass. Its step scatters from glass to glass by 0.6 to 1.2 V, depending on the layer, so only the mean of many is a prediction. A state's shares are as our DFT code divides it among the atoms, and another division would give other shares.", "caution": "Some of these results are doubtful; see the notes after them.", "zero_of_the_shifts": "The blank only adds HfO₂ to HfO₂, which should shift nothing, yet its vacuum step lies 0.26 ± 0.05 V from that of the stack with no layer, for an unknown cause. So the zero of these shifts is unsure by about that much, and those from the blank were mostly more negative than the measured ones. This layer's mean shift is negative from the blank and positive from the stack with no layer, so the calculation doesn't show which way it moves a threshold.", "threshold_shift_of_all_cells_V": {"mean": -0.194, "standard_error": 0.071, "cells": 126, "mean_from_the_stack_with_no_layer": 0.079}, "r2SCAN": {"vacuum_step_hafnia_less_silica_eV": -1.633, "slab_gap_eV": 4.21, "highest_filled_state_shares": {"O": 0.96, "Si": 0.0, "Hf": 0.04, "Pr": 0.0, "Ge": 0.0}, "lowest_empty_state_shares": {"O": 0.6, "Si": 0.03, "Hf": 0.12, "Pr": 0.02, "Ge": 0.23}, "threshold_shift_V": 0.041, "largest_force_left_eV_per_angstrom": 0.103, "dopants": {"Ge": {"effective_coordination_number": 3.96, "oxygen_bond_angstrom": 1.749, "share_of_its_oxygens_on_Si": 0.48, "share_of_its_oxygens_on_Hf": 0.33}, "Pr": {"effective_coordination_number": 4.53, "oxygen_bond_angstrom": 2.324, "share_of_its_oxygens_on_Si": 0.1, "share_of_its_oxygens_on_Hf": 0.6}}, "Si_O_Si_bridges": 42, "oxygens_on_one_Si": 12, "O_O_bonds": 0}, "structure_from_the_learned_potentials": {"cell_angstrom": [10.5, 10.5, 29.0], "elements": "O O O Si O Si O Si O O O Si Si O Si O Si O O Si O O O Si Si O O O Si Si O Si O Si O Si O Si O Si O O Si O Si O O O O Si O O O O O O O O O O Si O Si O Si O O O O O Si O O O O O Hf O Hf Hf Hf Hf O O O O Hf O O Hf O O Hf O O Hf O O Hf O O O Hf O O O O Hf O Hf Hf O O O Hf O Hf O Hf O Hf O O Hf O O O O O O O O O O Hf Hf O Hf O Hf O O Hf O Pr Ge O O O Ge O O O Ge Pr O O Ge Ge O O Ge O O O O O", "tags": "00010110010111000001011011011100011010101001101101001010110000110101000111112111221121212222221222112111212122122211121211122221211211212212211211111111111111111111111", "positions_angstrom": [[5.747, 2.725, 7.544], [1.735, 3.892, 5.575], [0.318, 4.396, 7.722], [6.437, 2.867, 9.012], [6.294, 5.914, 7.404], [5.317, 3.91, 11.71], [1.054, 3.682, 10.127], [0.259, 4.372, 6.094], [9.318, 0.576, 5.313], [8.067, 6.385, 13.069], [5.131, 6.697, 5.308], [0.831, 8.738, 12.058], [0.552, 4.979, 9.204], [2.033, 1.891, 12.945], [8.843, 1.992, 5.974], [10.344, 5.91, 5.691], [7.461, 5.685, 8.506], [9.013, 8.357, 5.953], [1.593, 8.544, 7.677], [6.828, 8.19, 10.346], [6.5, 4.325, 5.353], [5.638, 8.953, 9.591], [4.751, 9.563, 13.813], [5.953, 2.95, 5.955], [1.622, 7.952, 9.231], [6.363, 7.933, 11.874], [3.918, 0.04, 8.54], [9.88, 5.288, 10.364], [8.987, 7.565, 13.731], [4.238, 8.959, 8.858], [9.634, 3.344, 5.484], [9.035, 6.769, 6.155], [1.346, 0.962, 8.346], [0.025, 4.12, 11.372], [6.367, 3.019, 12.589], [6.416, 5.857, 5.774], [0.665, 8.538, 10.431], [2.049, 9.017, 6.195], [7.107, 1.451, 9.473], [10.226, 0.905, 8.377], [7.197, 6.731, 9.723], [4.352, 7.884, 7.647], [3.193, 3.701, 6.303], [1.426, 6.343, 9.084], [6.468, 6.595, 12.804], [0.735, 9.336, 5.337], [3.086, 8.338, 9.795], [5.838, 5.424, 11.885], [9.304, 1.963, 7.543], [8.122, 0.455, 10.308], [8.743, 6.346, 7.728], [9.842, 10.011, 7.65], [8.599, 4.446, 15.051], [4.4, 3.028, 5.39], [7.985, 9.341, 10.2], [3.531, 5.275, 6.784], [5.402, 3.382, 10.162], [0.995, 4.5, 12.612], [7.236, 1.981, 5.638], [2.794, 10.474, 6.302], [9.833, 9.723, 6.05], [7.792, 6.409, 5.2], [1.254, 0.699, 13.698], [0.53, 10.279, 12.555], [3.943, 6.858, 6.41], [9.632, 0.872, 9.876], [7.516, 4.09, 8.823], [10.325, 7.734, 12.838], [2.828, 7.73, 5.597], [3.059, 2.506, 7.425], [2.815, 0.906, 7.655], [7.877, 0.772, 11.887], [2.181, 0.184, 19.904], [2.309, 2.689, 20.22], [8.004, 1.832, 14.3], [3.888, 7.928, 18.119], [0.504, 5.616, 23.37], [0.892, 0.456, 17.674], [5.687, 9.331, 18.476], [0.637, 1.556, 19.686], [2.255, 8.28, 22.265], [7.502, 5.617, 23.37], [4.036, 2.857, 18.077], [4.556, 5.441, 17.144], [7.504, 6.869, 21.786], [5.689, 0.267, 19.992], [9.253, 8.28, 22.268], [0.479, 8.251, 18.224], [7.501, 4.145, 21.982], [5.75, 3.029, 22.272], [0.502, 9.395, 21.982], [9.251, 4.469, 23.797], [7.504, 0.364, 23.376], [7.501, 1.618, 21.794], [7.517, 3.001, 18.521], [0.503, 0.364, 23.376], [5.757, 9.717, 23.797], [2.253, 4.467, 23.799], [5.721, 3.904, 18.08], [5.715, 7.986, 20.096], [7.506, 9.398, 21.978], [5.783, 5.5, 19.487], [9.338, 3.905, 18.497], [3.986, 10.496, 18.116], [5.748, 1.661, 23.748], [7.853, 5.399, 17.555], [2.251, 6.909, 23.737], [7.551, 6.622, 19.638], [5.753, 6.912, 23.74], [4.002, 5.616, 23.368], [2.29, 9.377, 18.453], [3.999, 4.143, 21.98], [9.251, 9.716, 23.8], [9.254, 1.659, 23.748], [9.078, 9.308, 18.323], [2.352, 8.386, 12.532], [3.993, 6.609, 19.63], [2.25, 1.657, 23.75], [4.788, 7.08, 15.96], [5.75, 4.471, 23.794], [3.979, 1.511, 19.658], [9.366, 5.521, 19.738], [0.607, 2.999, 18.285], [2.251, 3.026, 22.274], [0.502, 6.868, 21.784], [4.003, 6.869, 21.784], [2.255, 9.714, 23.795], [9.312, 3.194, 11.939], [9.255, 6.91, 23.742], [7.524, 8.01, 18.242], [2.278, 8.042, 20.131], [0.502, 1.616, 21.792], [9.238, 8.02, 20.135], [5.655, 2.784, 20.088], [9.251, 3.029, 22.273], [0.539, 6.801, 19.659], [4.0, 1.618, 21.792], [5.756, 8.28, 22.265], [9.343, 0.318, 19.601], [4.005, 0.364, 23.375], [4.007, 9.396, 21.981], [9.358, 2.759, 20.196], [7.426, 1.374, 19.706], [0.503, 4.144, 21.982], [2.287, 4.237, 17.106], [3.169, 8.941, 13.986], [3.815, 3.813, 12.259], [7.295, 0.056, 18.103], [9.18, 2.316, 16.74], [2.385, 3.593, 13.247], [9.34, 7.126, 15.294], [2.158, 10.231, 14.639], [2.566, 4.003, 14.899], [7.895, 2.966, 15.651], [6.679, 10.124, 14.768], [10.436, 5.269, 17.174], [8.177, 8.925, 13.829], [7.963, 2.347, 12.607], [10.244, 0.884, 16.364], [3.093, 7.682, 15.23], [9.242, 9.978, 16.391], [9.03, 5.705, 16.205], [6.293, 3.074, 16.236], [2.219, 5.672, 19.188], [5.731, 6.692, 14.254], [5.758, 8.731, 16.451], [0.283, 1.414, 14.802]]}, "structure_after_r2SCAN": {"cell_angstrom": [10.5, 10.5, 29.0], "elements": "O O O Si O Si O Si O O O Si Si O Si O Si O O Si O O O Si Si O O O Si Si O Si O Si O Si O Si O Si O O Si O Si O O O O Si O O O O O O O O O O Si O Si O Si O O O O O Si O O O O O Hf O Hf Hf Hf Hf O O O O Hf O O Hf O O Hf O O Hf O O Hf O O O Hf O O O O Hf O Hf Hf O O O Hf O Hf O Hf O Hf O O Hf O O O O O O O O O O Hf Hf O Hf O Hf O O Hf O Pr Ge O O O Ge O O O Ge Pr O O Ge Ge O O Ge O O O O O", "tags": "00010110010111000001011011011100011010101001101101001010110000110101000111112111221121212222221222112111212122122211121211122221211211212212211211111111111111111111111", "positions_angstrom": [[5.747, 2.725, 7.544], [1.735, 3.892, 5.575], [0.318, 4.396, 7.722], [6.445, 2.863, 8.999], [6.294, 5.914, 7.404], [5.301, 3.914, 11.657], [1.026, 3.673, 10.117], [0.259, 4.372, 6.094], [9.318, 0.576, 5.313], [8.189, 6.353, 12.936], [5.131, 6.697, 5.308], [0.94, 8.683, 11.962], [0.583, 4.981, 9.19], [2.086, 1.891, 12.657], [8.843, 1.992, 5.974], [10.344, 5.91, 5.691], [7.461, 5.685, 8.506], [9.013, 8.357, 5.953], [1.593, 8.544, 7.677], [6.845, 8.198, 10.316], [6.5, 4.325, 5.353], [5.656, 8.968, 9.574], [4.886, 9.658, 13.542], [5.953, 2.95, 5.955], [1.669, 7.91, 9.194], [6.397, 7.912, 11.84], [3.918, 0.04, 8.54], [9.907, 5.351, 10.322], [9.13, 7.537, 13.562], [4.252, 8.965, 8.85], [9.634, 3.344, 5.484], [9.035, 6.769, 6.155], [1.346, 0.962, 8.346], [-0.024, 4.148, 11.326], [6.275, 2.95, 12.56], [6.416, 5.857, 5.774], [0.687, 8.499, 10.352], [2.049, 9.017, 6.195], [7.116, 1.448, 9.452], [10.226, 0.905, 8.377], [7.202, 6.737, 9.707], [4.352, 7.884, 7.647], [3.193, 3.701, 6.303], [1.513, 6.299, 9.048], [6.583, 6.558, 12.726], [0.735, 9.336, 5.337], [3.117, 8.318, 9.78], [5.946, 5.376, 11.832], [9.304, 1.963, 7.543], [8.127, 0.448, 10.284], [8.743, 6.346, 7.728], [9.842, 10.011, 7.65], [8.872, 4.442, 14.911], [4.4, 3.028, 5.39], [8.005, 9.34, 10.17], [3.531, 5.275, 6.784], [5.391, 3.369, 10.123], [0.917, 4.461, 12.602], [7.236, 1.981, 5.638], [2.794, 10.474, 6.302], [9.833, 9.723, 6.05], [7.792, 6.409, 5.2], [1.359, 0.708, 13.469], [0.605, 10.22, 12.42], [3.943, 6.858, 6.41], [9.639, 0.877, 9.878], [7.516, 4.09, 8.823], [10.509, 7.614, 12.735], [2.828, 7.73, 5.597], [3.059, 2.506, 7.425], [2.815, 0.906, 7.655], [7.854, 0.776, 11.86], [2.432, 0.208, 19.65], [2.572, 2.715, 19.963], [8.059, 1.856, 14.203], [4.164, 7.992, 17.86], [0.78, 5.632, 23.113], [1.145, 0.502, 17.412], [5.963, 9.396, 18.243], [0.9, 1.582, 19.434], [2.531, 8.296, 22.009], [7.779, 5.633, 23.113], [4.273, 2.887, 17.853], [4.718, 5.536, 17.1], [7.78, 6.885, 21.53], [5.969, 0.314, 19.747], [9.529, 8.296, 22.012], [0.748, 8.296, 17.968], [7.777, 4.161, 21.726], [6.026, 3.045, 22.016], [0.778, 9.411, 21.726], [9.528, 4.485, 23.541], [7.78, 0.38, 23.119], [7.777, 1.634, 21.538], [7.77, 3.069, 18.313], [0.779, 0.379, 23.12], [6.034, 9.733, 23.541], [2.529, 4.483, 23.543], [5.947, 3.953, 17.932], [5.964, 8.032, 19.84], [7.782, 9.414, 21.722], [6.07, 5.54, 19.322], [9.601, 3.952, 18.292], [4.246, 10.543, 17.878], [6.024, 1.677, 23.492], [8.105, 5.459, 17.387], [2.527, 6.925, 23.481], [7.827, 6.658, 19.392], [6.029, 6.928, 23.483], [4.278, 5.632, 23.112], [2.546, 9.419, 18.191], [4.276, 4.159, 21.723], [9.527, 9.731, 23.544], [9.531, 1.675, 23.492], [9.339, 9.334, 18.066], [2.475, 8.376, 12.411], [4.265, 6.638, 19.356], [2.526, 1.673, 23.494], [4.964, 7.178, 15.866], [6.026, 4.487, 23.538], [4.232, 1.531, 19.41], [9.642, 5.555, 19.54], [0.859, 3.038, 18.049], [2.527, 3.042, 22.018], [0.779, 6.884, 21.528], [4.279, 6.885, 21.528], [2.532, 9.73, 23.539], [9.199, 3.254, 11.794], [9.531, 6.926, 23.485], [7.774, 8.056, 17.999], [2.556, 8.082, 19.866], [0.779, 1.632, 21.536], [9.507, 8.058, 19.872], [5.907, 2.818, 19.841], [9.527, 3.044, 22.017], [0.809, 6.841, 19.405], [4.276, 1.634, 21.536], [6.032, 8.296, 22.009], [9.619, 0.343, 19.344], [4.281, 0.38, 23.119], [4.284, 9.412, 21.725], [9.622, 2.77, 19.948], [7.713, 1.412, 19.451], [0.779, 4.159, 21.726], [2.53, 4.258, 16.952], [3.333, 9.015, 13.8], [3.777, 3.953, 12.13], [7.575, 0.108, 17.862], [9.389, 2.316, 16.58], [2.372, 3.573, 13.101], [9.442, 7.186, 15.15], [2.315, 10.315, 14.429], [2.631, 3.883, 14.754], [8.095, 3.009, 15.539], [6.862, 10.132, 14.463], [10.7, 5.352, 16.994], [8.38, 8.923, 13.542], [7.911, 2.381, 12.522], [10.463, 0.914, 16.131], [3.301, 7.802, 15.091], [9.484, 9.994, 16.136], [9.27, 5.738, 16.034], [6.488, 3.223, 16.07], [2.469, 5.716, 18.959], [5.89, 6.669, 14.188], [6.0, 8.83, 16.202], [0.382, 1.455, 14.54]]}, "notes_on_the_results": {"known_limit": "Where our DFT code holds a lanthanide's 4f shell in the core, it uses pslibrary's PAW files with an added f projector. That projector was set by agreement with VASP, so a repeat in VASP isn't wholly independent. "}, "run_times": ["melt and quench of 2 cells with the learned potential PET-MAD, 64 runs (167 atoms): 2,354 to 7,652 s each on 4 vCPUs (AMD EPYC, Intel Xeon).", "r²SCAN relaxation in our DFT code, 128 runs (167 atoms): 115 to 1,089 s each on 16 vCPUs (AMD EPYC, Intel Xeon).", "HSE06 single point in our DFT code, 4 runs (167 atoms): 449 to 905 s each on 16 vCPUs (AMD EPYC, Intel Xeon)."]}